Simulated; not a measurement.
{"formula": "Sr2SnIrO6", "space_group": "P2_1/c", "property": "altermagnetism and spin splitting", "method": {"name": "r²SCAN", "program": "dft", "known_error": "Its classing of a given order agreed with a second analysis for all 137 antiferromagnets in our tests, so it is as sure as the calculated order and structure."}, "notes": ["The values leave out spin–orbit coupling.", "The remaining notes are on the crystal's structure and ground state.", "The ground state's band edges weren't searched for again with spin–orbit coupling, so its gap with that may be too wide. The ground state's two gaps alone don't show whether spin–orbit coupling has inverted the bands.", "With spin–orbit coupling a gap in r²SCAN is usually too narrow, unless the bands are inverted, so it needn't be nearer the real one than the gap without.", "The magnetic orders were compared without spin–orbit coupling, which is strong on Ir, and can change which is lowest.", "r²SCAN can choose the wrong magnetic order, or give one to a crystal that really has none."], "caution": "The crystal's structure or ground state is in some doubt; see the notes after the results.", "structure": {"cell": {"a": 5.648, "b": 5.691, "c": 9.754, "beta": 125.1}, "sites": [["Sr", "4e", 0.2568, 0.0312, 0.7506], ["Sn", "2a", 0, 0, 0], ["Ir", "2d", 0.5, 0, 0.5], ["O", "4e", 0.1877, 0.016, 0.2542], ["O", "4e", 0.2493, 0.7089, 0.033], ["O", "4e", 0.3231, 0.2111, 0.036]], "relaxed_in": "r²SCAN", "starting_structure": "a calculated one from the Alexandria database"}, "values": {"is_altermagnet": false, "largest_spin_moment_within_a_sphere_μB": 0.44, "best_other_order_less_best_altermagnet_meV_per_magnetic_atom": -9.0}, "ground_state": {"method": "r²SCAN", "program": "dft", "energy_above_hull_meV_per_atom": 56, "magnetic_order": "antiferromagnetic"}, "notes_on_the_results": {"notes": ["In the calculated order, spins are opposed in 1/3 of the Ir–Ir pairs at 5.65 Å and in all at 5.67 Å. The real crystal's pattern can be another.", "It isn't an altermagnet, since a translation takes one spin's atoms to the other's, which makes the two spins' bands the same at every k-point. Of the orders that were searched, the best altermagnet lies 9 meV per Ir higher. That compares the best order of each sort on the structure and k-points of the search's rougher runs, and so leaves out what each gains by relaxing.", "The remaining notes are on the crystal's structure and ground state.", "Without a U, the gap in r²SCAN of a compound with moments on an open d shell can be several times too narrow."]}}